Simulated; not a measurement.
{"fragment": "SiH3SiH2SiH2", "formula": "Si3H7", "face": "C54-TiSi₂(111)", "about": "Part of a network of reactions for the thermal atomic layer deposition of TiSi2 on itself. The slab was cut from the crystal at rev-vdW-DF2's lattice (a = 4.805, b = 8.267, c = 8.541 Å), and is 6.9 Å thick, with its lowest 42% of atoms held and Si outermost. In rev-vdW-DF2 it had the lowest surface energy of 26 endings of 9 low-index faces that aren't polar, each in its smallest cell, at chemical potentials midway between those of the film's equilibria with its two neighbouring solids. In rev-vdW-DF2's tests of this slab with Cl, CO and an adatom, a finer k-mesh than the energies' moved an energy of adsorption by up to 0.01 eV (1.1%), a wider cell (where the site was the same) by 0.006 eV (0.5%), and more held layers by 0.04 eV (3.5%), where the percentages are of those energies' mean size. The film is taken to be this form of the crystal, though it may grow in another, or be amorphous.", "method": "Plane-wave PAW DFT. rev-vdW-DF2 made the structures and vibrations, from starts that learned potentials proposed, and r²SCAN+rVV10, optB88-vdW and RPBE are single points on those structures. optB88-vdW is close kin to rev-vdW-DF2, so their agreement shows little, and RPBE has no dispersion, so it binds large fragments too weakly. A star marks what is adsorbed. Each fragment is alone in its cell on a clean face, where a film that grows is crowded and rough. Energies are electronic, with no zero-point energy unless they say so. The slab is Ti24Si48, with its lowest 30 atoms held, in a cell of 1.36 nm² by 25 Å, with a dipole correction. Its k-mesh is 2×2 shifted for structures and 3×3 for energies, which are extrapolated from a Gaussian smearing of 0.2 eV. Each energy had a search for lower electronic states. rev-vdW-DF2's also tested for a magnet, and the other methods have spin only where it found one. Free molecules and solids were relaxed in rev-vdW-DF2 too, in cells and meshes of their own, and each method has one cutoff for them and the slab. Atoms count as bonded within 1.22 times the sum of their covalent radii plus 0.1 Å, and hollows of different stacking aren't told apart. Wavenumbers are with the slab held still, so by the reduced mass the stretch of a bond to one of its atoms is too low, by up to about half where that atom is much the lighter.", "search": "The learned potential PET-MAD relaxed 112 starts, which were made by docking it at random sites. It then tried 64 changes to the lowest. Another learned potential relaxed 144 more starts. DFT relaxed 5 of the proposed structures.", "known_errors": ["Against 9 binding energies of H, O and small molecules on Ru, Rh and Ir, derived from measurements, the mean absolute error was 0.33 eV (29% of the mean size) in rev-vdW-DF2, 0.49 (43%) in r²SCAN+rVV10, 0.33 (29%) in optB88-vdW and 0.29 (25%) in RPBE. In rev-vdW-DF2, all of them were too strong. RPBE's error is mostly that of NH₃ and two alkanes, which it binds too weakly or not at all. In rev-vdW-DF2, 7 differences between them of over 0.2 eV (0.61 on average) were 25% off, and 100% had the right sign. So rev-vdW-DF2 missed our pass mark (0.2 eV and 25%, with differences under 50% off and 85% right in sign). Trends between faces are barely tested. No measured case had a halogen, a precursor or a large ligand, or was on Mo or a compound.", "A random 75 early fragments were searched again, about three times as hard and from another seed. In rev-vdW-DF2 that found a state over 0.1 eV lower (3% of a mean formation energy) in 6 of them, by at most 0.8 eV. The larger ones among them had had about 50 to 65 starts on PET-MAD, where later ones have 112."], "first_starts_that_became_something_else_on_PET-MAD": {"SiH2SiH2SiH2* + H*": 3, "cyclo[SiH2SiH2SiH3]*": 2, "SiH3SiH2* + SiH2*": 1, "SiH3SiH2SiH* + H*": 1}, "formation_energy_eV": {"reaction": "3 SiH4(g) → SiH3SiH2SiH2* + 2.5 H2(g)", "rev-vdW-DF2": -0.8, "r²SCAN+rVV10": -0.8, "optB88-vdW": -0.6, "RPBE": 0.43, "range": "1.23 eV, 187% of their mean size (0.20 eV without RPBE)", "signs": "differ, but only by RPBE's"}, "in_rev-vdW-DF2": {"bonded": "Si to 1 Si and 1 Ti; Si to 1 Ti; H to 1 Si and 1 Ti", "bonds_to_the_slab_Å": {"Si1–Si(s)": [2.38], "Si1–Ti(s)": [2.82], "Si7–Ti(s)": [2.79], "H8–Si(s)": [1.83], "H8–Ti(s)": [1.85]}, "own_bonds_Å": {"Si1–H2": 1.5, "Si1–H3": 1.54, "Si1–Si4": 2.34, "Si4–H5": 1.5, "Si4–H6": 1.5, "Si4–Si7": 2.36, "Si7–H8": 1.8, "Si7–H9": 1.51, "Si7–H10": 1.51}, "bader_charge_e": -0.53, "bader_charges_e": {"Si1": 1.07, "Si4": 1.34, "Si7": 1.4}, "work_function_eV": {"clean": 4.68, "with_it": 4.6}, "d_band_centre_of_the_bonded_atoms_when_clean_eV": 1.13, "largest_move_of_a_slab_atom_Å": 0.18, "wavenumbers_cm-1": "63 87 109 132 171 177 251 351 373 402 418 435 507 555 573 634 667 685 702 781 810 870 889 1387 1827 2029 2070 2106 2114 2128", "poses_and_their_eV_above_it_on_the_structures_mesh": [["Si to 1 Si and 1 Ti; Si to 1 Ti; H to 1 Si and 1 Ti", 0.0], ["Si to 1 Si and 1 Ti; H to 1 Ti", 0.15], ["Si to 1 Si and 1 Ti (×2); H to 1 Ti; H to 1 Si and 1 Ti", 0.16], ["Si to 2 Si and 2 Ti (×2); H to 1 Ti (×2)", 0.26]], "structure_Å": "Si1 0.00 0.00 1.47; H2 0.90 1.02 2.09; H3 -1.38 0.66 1.26; Si4 -0.18 -2.02 2.64; H5 -0.13 -1.82 4.13; H6 -1.49 -2.66 2.27; Si7 1.64 -3.31 1.87; H8 2.71 -3.84 0.52; H9 1.56 -4.67 2.50; H10 2.83 -2.65 2.52; Ti(s) -1.36 0.70 -0.90; Si(s) 0.61 -0.86 -0.66; Ti(s) 1.75 -3.17 -0.91; Si(s) 3.69 -4.69 -0.76"}, "run_times": ["a search for a fragment's poses with the learned potential PET-MAD (82 atoms): 626 s on 16 vCPUs (AMD EPYC).", "relaxations with a learned potential, and not DFT (82 atoms): 24 s on one shared H100.", "rev-vdW-DF2 relaxation of a slab, 6 runs (72 to 82 atoms): 25 to 183 s each on 16 vCPUs (AMD EPYC).", "rev-vdW-DF2 single point on a slab, with a search for lower electronic states, 3 runs (72 to 82 atoms): 14 to 377 s each on 16 vCPUs (AMD EPYC).", "r²SCAN+rVV10 single point on a slab, with a search for lower electronic states, 2 runs (72 to 82 atoms): 85 to 160 s each on 16 vCPUs (AMD EPYC).", "optB88-vdW single point on a slab, with a search for lower electronic states, 2 runs (72 to 82 atoms): 27 to 52 s each on 16 vCPUs (AMD EPYC).", "RPBE single point on a slab, with a search for lower electronic states, 2 runs (72 to 82 atoms): 19 to 40 s each on 16 vCPUs (AMD EPYC).", "rev-vdW-DF2 force constants of an adsorbate by finite differences in the DFT code, 2 runs (82 atoms): 349 to 515 s each on 16 vCPUs (AMD EPYC)."]}